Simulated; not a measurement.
{"formula": "CrRuRh4", "space_group": "C2/m", "property": "relaxed structure and formation energy", "method": {"name": "r²SCAN", "program": "dft", "known_error": "On magnetic metals in our tests, it missed measured formation enthalpies by 0.08 eV per atom and volumes by 2% on average. Its competing phases and elements may have used any of our builds. Put on one zero, their energies agreed within 0.13 meV per atom in nine of ten, but about one magnetic run in fifty ended in another state."}, "notes": ["A learned potential took the relaxation's first steps, and DFT finished it. No distortion of lower symmetry was looked for, except any that an order of spins or orbitals brings, so the crystal may be unstable against one.", "The hull is built from a list of measured and predicted phases of these elements, in the same method. Most of those were relaxed by a learned potential and then loosely by DFT, which in a few left the potential's cell as it was.", "In our tests the cohesive energies of 22 transition metals missed by 0.4 eV per atom on average, and a compound carries its elements' errors in proportion.", "The states at the Fermi level are averaged over about 0.1 eV.", "A label such as Rh1 counts that element's sites, in the structure's order.", "The formation energy is relative to antiferromagnetic bcc Cr, hcp Ru and fcc Rh.", "Our list of phases has no other structure of this formula, so none was compared.", "r²SCAN puts the magnetic metals Cr, Fe and Co too low in energy beside many of their compounds, so one that has been made can seem unstable, most of all where that element is among its competing phases. In our tests, the formation energies of CoSb, Co₂P, Zr₂Co, HfCo₂, FeGe, FeSi and Cr₃Si lay about 0.1 to 0.2 eV per atom above measured ones, but those of Pt's alloys with Cr or Fe (CrPt₃, FePt, FePt₃ and Fe₃Pt) lay about as far below.", "r²SCAN can give a metal moments that are too large, or that the real one lacks, and can choose the wrong order."], "structure": {"cell": {"a": 4.624, "b": 8.094, "c": 4.627, "beta": 109.34}, "sites": [["Cr", "2a", 0, 0, 0], ["Ru", "2d", 0, 0.5, 0.5], ["Rh", "4g", 0, 0.3371, 0], ["Rh", "4h", 0, 0.1654, 0.5]], "relaxed_in": "r²SCAN", "before_relaxation": {"source": "a calculated one from the Alexandria database", "space_group": "C2/m", "cell": {"a": 4.651, "b": 8.139, "c": 4.648, "beta": 109.37}, "sites": [["Cr", "2a", 0, 0, 0], ["Ru", "2d", 0, 0.5, 0.5], ["Rh", "4g", 0, 0.3364, 0], ["Rh", "4h", 0, 0.1635, 0.5]]}}, "values": {"formation_energy_eV_per_atom": -0.048, "energy_above_hull_meV_per_atom": 58, "cohesive_energy_eV_per_atom": 5.31, "band_gap_eV": 0.0, "states_at_fermi_level_per_eV_per_atom": 0.9, "unenhanced_sommerfeld_coefficient_mJ_per_K2_per_mol_of_atoms": 2.11, "density_g_per_cm3": 11.48, "volume_Å3_per_atom": 13.62, "magnetic_order": "ferromagnetic", "kind_of_order_is_decided_in_this_method": true, "net_moment_μB_per_formula_unit": 1.07, "dimensions_of_bonding": 3, "is_polar": false, "nearest_neighbours_Å": {"Rh–Rh": 2.64, "Cr–Rh": 2.66, "Ru–Rh": 2.66}, "neighbours": {"Cr": "10 Rh (4 at 2.66, 4 at 2.67 and 2 at 2.73 Å) and 2 Ru at 2.67 Å [cuboctahedron]", "Ru": "10 Rh (4 at 2.66, 4 at 2.67 and 2 at 2.71 Å) and 2 Cr at 2.67 Å [cuboctahedron]", "Rh1": "7 Rh at 2.64 to 2.71 Å, 3 Cr (2 at 2.66 and 1 at 2.73 Å) and 2 Ru at 2.66 Å [cuboctahedron]", "Rh2": "3 Ru (2 at 2.67 and 1 at 2.71 Å), 2 Cr at 2.67 Å and 7 Rh at 2.67 to 2.70 Å [cuboctahedron]"}, "lowest_mixture_of_other_formulas": [{"formula": "CrRh3", "space_group": "Pm-3m", "share_of_atoms": 0.667, "formation_energy_eV_per_atom": -0.155, "structure_is_from": "the Materials Project"}, {"formula": "RuRh", "space_group": "P-3m1", "share_of_atoms": 0.333, "formation_energy_eV_per_atom": -0.008, "structure_is_from": "Alexandria"}], "energy_above_that_mixture_meV_per_atom": 58}, "run_times": {"relaxation_and_ground_state": ["The learned potential PET-OMat, first guess at the structure, which DFT may not use (6 atoms): 8 s on 4 vCPUs (Intel Xeon).", "r²SCAN single point, 2 runs (6 atoms, spin-polarised): 30 s (5×5×5 k-mesh) and 61 s (576 k-points, light settings) on 4 vCPUs.", "r²SCAN relaxation, 3 runs (spin-polarised): from 17 s (6 atoms, 8×8×8 k-mesh, 6 steps) to 29 s (12 atoms, 256 k-points, 5 steps) on 16 vCPUs (AMD EPYC), summing to 73 s.", "r²SCAN single point, 2 runs (6 atoms, 576 k-points, light settings): 10 s and 21 s (spin-polarised) on 4 vCPUs (AMD EPYC).", "r²SCAN single point, 14 runs (spin-polarised): from 9 s (6 atoms, 640 k-points, light settings) to 63 s (24 atoms, 192 k-points, light settings) on 16 vCPUs (AMD EPYC), summing to 4.8 min.", "r²SCAN single point with band energies (6 atoms, 972 k-points, bands at 654 k-points, spin-polarised): 23 s on 16 vCPUs (AMD EPYC).", "Together these used 1.8 vCPU-hours."]}}